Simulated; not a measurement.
{"series": "Al(CH3O)*, on the clean faces of conductors", "what_changes": "the face", "about": "These values are gathered from the members' own records, and the series may have further members that aren't given here. A pair of members is compared in the methods that have both. The methods disagree on it if two put it in opposite orders, each by more than any stated margin, and it's otherwise too close to tell if one is within that margin. Signs are counted likewise. A percentage is null where the mean size is within the margin. Agreement between methods doesn't show that they're right.", "quantities": [{"quantity": "the energy of Al(solid) + CH4(g) + H2O(g) → Al(CH3O)* + 1.5 H2(g), in eV", "methods_and_checks": ["Plane-wave PAW DFT. rev-vdW-DF2 made the structures and vibrations, from starts that learned potentials proposed, and r²SCAN+rVV10, optB88-vdW and RPBE are single points on those structures. optB88-vdW is close kin to rev-vdW-DF2, so their agreement shows little, and RPBE has no dispersion, so it binds large fragments too weakly. A star marks what is adsorbed. Each fragment is alone in its cell on a clean face, where a film that grows is crowded and rough. Energies are electronic, with no zero-point energy unless they say so. Against 9 binding energies of H, O and small molecules on Ru, Rh and Ir, derived from measurements, the mean absolute error was 0.33 eV (29% of the mean size) in rev-vdW-DF2, 0.49 (43%) in r²SCAN+rVV10, 0.33 (29%) in optB88-vdW and 0.29 (25%) in RPBE. In rev-vdW-DF2, all of them were too strong. RPBE's error is mostly that of NH₃ and two alkanes, which it binds too weakly or not at all. In rev-vdW-DF2, 7 differences between them of over 0.2 eV (0.61 on average) were 25% off, and 100% had the right sign. So rev-vdW-DF2 missed our pass mark (0.2 eV and 25%, with differences under 50% off and 85% right in sign). Trends between faces are barely tested. No measured case had a halogen, a precursor or a large ligand, or was on Mo or a compound. In all 26 whole reactions that were checked against tabulated enthalpies (of metal halides, carbonyls and RuO₄), all four methods put the way from the gaseous precursor to the film too far uphill, by a mean 1.6 to 1.9 eV a molecule (47% to 57% of the mean size). Their spread doesn't show this error, and how it's shared among the steps is unknown."], "members": [{"member": "Al₃Ta(110)", "rev-vdW-DF2": 0.12, "r²SCAN+rVV10": 0.25, "optB88-vdW": -0.04, "RPBE": 0.81}, {"member": "D0₂₃-ZrAl₃(110)", "rev-vdW-DF2": -0.16, "r²SCAN+rVV10": -0.09, "optB88-vdW": -0.31, "RPBE": 0.48}], "agreement": {"margin": 0.05, "all methods but RPBE": {"on_each_member's_sign": {"agree": 1, "disagree": 0, "too_close_to_tell": 1}, "on_each_pair's_order": {"agree": 1, "disagree": 0}}, "all methods": {"on_each_member's_sign": {"agree": 0, "disagree": 1, "too_close_to_tell": 1}, "on_each_pair's_order": {"agree": 1, "disagree": 0}}, "r²SCAN+rVV10 against rev-vdW-DF2": {"on_each_member's_sign": {"agree": 2, "disagree": 0}, "on_each_pair's_order": {"agree": 1, "disagree": 0}, "mean_difference": 0.1, "mean_absolute_difference_as_percent_of_the_mean_size": 71.4, "mean_absolute_difference_in_changes_between_members_as_percent_of_their_mean_size": 21.4}, "optB88-vdW against rev-vdW-DF2": {"on_each_member's_sign": {"agree": 1, "disagree": 0, "too_close_to_tell": 1}, "on_each_pair's_order": {"agree": 1, "disagree": 0}, "mean_difference": -0.155, "mean_absolute_difference_as_percent_of_the_mean_size": 110.7, "mean_absolute_difference_in_changes_between_members_as_percent_of_their_mean_size": 3.6}, "RPBE against rev-vdW-DF2": {"on_each_member's_sign": {"agree": 1, "disagree": 1}, "on_each_pair's_order": {"agree": 1, "disagree": 0}, "mean_difference": 0.665, "mean_absolute_difference_as_percent_of_the_mean_size": 475.0, "mean_absolute_difference_in_changes_between_members_as_percent_of_their_mean_size": 17.9}}}]}